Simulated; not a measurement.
{"formula": "Cr2N", "space_group": "P2_1/c", "property": "magnetic ground state among collinear orders", "method": {"name": "r²SCAN", "program": "dft", "known_error": "On metals of V to Ni other than oxides and halides in our tests, it told rightly whether a magnet has a net moment or is an antiferromagnet in 82 of 96, made strong magnets' net moments 14% too large on average, and gave moments to 13 of 22 that have no magnetic order. Its competing phases and elements may have used any of our builds. Put on one zero, their energies agreed within 0.13 meV per atom in nine of ten, but about one magnetic run in fifty ended in another state."}, "notes": ["The moments are spins alone, and a site's is that within a sphere whose radius is about 0.4 of its atom's shortest bond.", "Plain r²SCAN's moments in the antiferromagnetic metals that we tested were about right where the measured ones are large, but 1 to 2 μB too high where those are about 2 μB or less. Plain r²SCAN also gives moments, small or large, to many metals that have no magnetic order.", "r²SCAN puts the magnetic metals Cr, Fe and Co too low in energy beside many of their compounds, so this crystal's energy above the hull may be too high."], "caution": "Some of these results are doubtful; see the notes after them.", "values": {"magnetic_order": "antiferromagnetic", "kind_of_order_is_decided_in_this_method": true, "net_moment_μB_per_formula_unit": 0.0, "site_moments_μB": {"Cr": [2.11, -2.11], "N": [0.11, -0.11]}, "list_of_orders": [{"order": "spins opposed in none of the Cr–Cr pairs at 2.69 Å, all at 2.76 Å, none at 2.88 Å, none at 3.33 Å, none at 3.87 Å and none at 3.94 Å", "energy_meV_per_magnetic_atom": -203}, {"order": "the ground state's order (spins opposed in all of the Cr–Cr pairs at 2.69 Å, half at 2.76 Å, all at 2.88 Å, half at 3.33 Å, none at 3.87 Å and none at 3.94 Å)", "energy_meV_per_magnetic_atom": -171}, {"order": "spins opposed in all of the Cr–Cr pairs at 2.69 Å, half at 2.76 Å, all at 2.88 Å, all at 3.33 Å, all at 3.87 Å and none at 3.94 Å", "energy_meV_per_magnetic_atom": -152}, {"order": "spins opposed in all of the Cr–Cr pairs at 2.69 Å, half at 2.76 Å, all at 2.88 Å, none at 3.33 Å, all at 3.87 Å and none at 3.94 Å", "energy_meV_per_magnetic_atom": -127}, {"order": "spins opposed in all of the Cr–Cr pairs at 2.69 Å, half at 2.76 Å, none at 2.88 Å, none at 3.33 Å, all at 3.87 Å and all at 3.94 Å", "energy_meV_per_magnetic_atom": -66}, {"order": "parallel spins (1.6 μB on Cr)", "energy_meV_per_magnetic_atom": 0}]}, "structure": {"cell": {"a": 2.827, "b": 4.533, "c": 5.602, "beta": 118.8}, "sites": [["Cr", "4e", 0.3434, 0.2419, 0.3324], ["N", "2a", 0, 0, 0]], "relaxed_in": "r²SCAN", "starting_structure": "a calculated one from the Alexandria database"}, "ground_state": {"method": "r²SCAN", "program": "dft", "energy_above_hull_meV_per_atom": 144}, "notes_on_the_results": {"notes": ["By their coarse meshes of k-points, the list's energies can be several meV off.", "The crystal's relaxation began in space group P4_2/mnm with 6 atoms in the primitive cell, and didn't keep that symmetry.", "Another structure of this formula, one built by analogy with a form of Mn₂N, in space group Pbcn, lies 17 meV per atom below the crystal.", "Another structure of this formula, a measured one (COD 4311894) in space group P-31m, lies 6 meV per atom below the crystal.", "Spins are opposed in all of the Cr–Cr pairs at 2.75 Å and in none at 2.80 Å. The pairs that N bridges at over 140° are Cr–N–Cr at 3.93 to 4.04 Å (180°), all parallel.", "This is the lowest state found from 18 collinear starts. The list's distances and energies, per Cr, are from rougher runs with fewer k-points, on the structure relaxed from parallel spins. With the two compared states relaxed and with the full k-points, this state lies 303 meV per Cr below parallel spins. The order that is lowest in the list ends 82 meV per Cr above this one. The list leaves out further states, from −89 up.", "The ground state's bands, in r²SCAN, touch or overlap only slightly, and that functional can close a real gap."]}}